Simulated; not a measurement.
{"fragment": "cyclo[CH2CH2CH2CH2CH2CH2]", "formula": "C6H12", "face": "RuAl(110)", "about": "Part of a network of reactions for the thermal atomic layer deposition of RuAl on itself. The slab was cut from the crystal at rev-vdW-DF2's lattice (a = 2.993 Å), and is 6.3 Å thick, with its lowest 50% of atoms held and Al and Ru outermost. In rev-vdW-DF2 its surface energy is 42% above that of the lowest face that was tried, (100), at chemical potentials midway between those of the film's equilibria with its two neighbouring solids. In rev-vdW-DF2's tests of this slab with Cl, CO and an adatom, a finer k-mesh than the energies' moved an energy of adsorption by up to 0.007 eV (0.4%), a wider cell (where the site was the same) by 0.01 eV (0.6%), and more held layers by 0.05 eV (2.7%), where the percentages are of those energies' mean size. The clean slab has no moment in rev-vdW-DF2, but r²SCAN+rVV10 has a magnetic state that is 1 meV an atom lower, which isn't used.", "method": "Plane-wave PAW DFT. rev-vdW-DF2 made the structures and vibrations, from starts that learned potentials proposed, and r²SCAN+rVV10, optB88-vdW and RPBE are single points on those structures. optB88-vdW is close kin to rev-vdW-DF2, so their agreement shows little, and RPBE has no dispersion, so it binds large fragments too weakly. A star marks what is adsorbed. Each fragment is alone in its cell on a clean face, where a film that grows is crowded and rough. Energies are electronic, with no zero-point energy unless they say so. The slab is Al32Ru32, with its lowest 32 atoms held, in a cell of 1.01 nm² by 25 Å, with a dipole correction. Its k-mesh is 2×2 shifted for structures and 3×3 for energies, which are extrapolated from a Gaussian smearing of 0.2 eV. Each energy had a search for lower electronic states. rev-vdW-DF2's also tested for a magnet, and the other methods have spin only where it found one. Free molecules and solids were relaxed in rev-vdW-DF2 too, in cells and meshes of their own, and each method has one cutoff for them and the slab. Atoms count as bonded within 1.22 times the sum of their covalent radii plus 0.1 Å, and hollows of different stacking aren't told apart. Wavenumbers are with the slab held still, so by the reduced mass the stretch of a bond to one of its atoms is too low, by up to about half where that atom is much the lighter.", "search": "The learned potential PET-MAD relaxed 112 starts, which were made by docking it at random sites. It then tried 96 changes to the lowest. Another learned potential relaxed 144 more starts. DFT relaxed 5 of the proposed structures.", "known_errors": ["Against 9 binding energies of H, O and small molecules on Ru, Rh and Ir, derived from measurements, the mean absolute error was 0.33 eV (29% of the mean size) in rev-vdW-DF2, 0.49 (43%) in r²SCAN+rVV10, 0.33 (29%) in optB88-vdW and 0.29 (25%) in RPBE. In rev-vdW-DF2, all of them were too strong. RPBE's error is mostly that of NH₃ and two alkanes, which it binds too weakly or not at all. In rev-vdW-DF2, 7 differences between them of over 0.2 eV (0.61 on average) were 25% off, and 100% had the right sign. So rev-vdW-DF2 missed our pass mark (0.2 eV and 25%, with differences under 50% off and 85% right in sign). Trends between faces are barely tested. No measured case had a halogen, a precursor or a large ligand, or was on Mo or a compound.", "A random 75 early fragments were searched again, about three times as hard and from another seed. In rev-vdW-DF2 that found a state over 0.1 eV lower (3% of a mean formation energy) in 6 of them, by at most 0.8 eV. The larger ones among them had had about 50 to 65 starts on PET-MAD, where later ones have 112."], "adsorption_energy_eV": {"reaction": "cyclo[CH2CH2CH2CH2CH2CH2](g) → cyclo[CH2CH2CH2CH2CH2CH2]*", "rev-vdW-DF2": -0.75, "r²SCAN+rVV10": -0.84, "optB88-vdW": -0.83, "RPBE": 0.21, "range": "1.05 eV, 160% of their mean size (0.09 eV without RPBE)", "signs": "differ, but only by RPBE's"}, "formation_energy_eV": {"reaction": "6 CH4(g) → cyclo[CH2CH2CH2CH2CH2CH2]* + 6 H2(g)", "rev-vdW-DF2": 3.06, "r²SCAN+rVV10": 3.5, "optB88-vdW": 3.0, "RPBE": 4.93, "range": "1.93 eV, 53% of their mean size (0.50 eV without RPBE)", "signs": "agree"}, "desorption": {"about": "Whole, by detailed balance with an ideal gas, assuming that every collision sticks with no barrier, on 15 sites a nm². It may react sooner. The adsorbate's atoms vibrate harmonically on a rigid slab, with imaginary modes and those under 50 cm⁻¹ raised to that, which understates the entropy of what is loosely bound.", "°C": [200, 300, 400], "rev-vdW-DF2_zero_point_change_on_adsorbing_eV": -0.06, "free_energy_of_adsorption_at_10_Pa_eV": {"rev-vdW-DF2": [0.35, 0.59, 0.82], "r²SCAN+rVV10": [0.26, 0.5, 0.73], "optB88-vdW": [0.28, 0.52, 0.74]}, "log10_rate_constant_per_s": {"rev-vdW-DF2": [7.7, 9.1, 10.0], "r²SCAN+rVV10": [6.8, 8.3, 9.3], "optB88-vdW": [7.0, 8.4, 9.4], "range": [0.9, 0.8, 0.7]}, "unbound_at_this_structure_or_too_weakly_bound_for_a_rate_in": ["RPBE"]}, "in_rev-vdW-DF2": {"bonded": "no bond to the slab", "bonds_to_the_slab_Å": "none, and the nearest contact is 2.08 Å", "own_bonds_Å": {"C1–C4": 1.53, "C4–C7": 1.53, "C7–C10": 1.52, "C10–C13": 1.53, "C1–C16": 1.53, "C13–C16": 1.53}, "bader_charge_e": -0.0, "bader_charges_e": {"C1": 0.04, "C4": 0.05, "C7": 0.04, "C10": 0.04, "C13": 0.04, "C16": 0.05}, "work_function_eV": {"clean": 4.91, "with_it": 4.23}, "largest_move_of_a_slab_atom_Å": 0.04, "wavenumbers_cm-1": "40 47 58 95 107 117 240 251 373 423 429 508 752 755 791 850 853 864 867 993 1003 1015 1020 1078 1093 1121 1155 1208 1235 1247 1275 1294 1304 1307 1333 1336 1340 1343 1417 1420 1424 1438 2521 2544 2870 2900 2905 2910 2936 2956 2957 2960 2975 2978", "poses_and_their_eV_above_it_on_the_structures_mesh": [["no bond to the slab", 0.0], ["no bond to the slab", 0.14]], "structure_Å": "C1 0.00 0.00 3.68; H2 0.75 -0.53 4.29; H3 0.28 -0.20 2.63; C4 -1.40 -0.57 3.94; H5 -1.43 -1.64 3.65; H6 -1.62 -0.53 5.02; C7 -2.48 0.21 3.19; H8 -3.48 -0.20 3.40; H9 -2.32 0.05 2.08; C10 -2.41 1.70 3.49; H11 -2.64 1.86 4.56; H12 -3.18 2.25 2.91; C13 -1.02 2.27 3.19; H14 -0.83 2.17 2.08; H15 -0.98 3.35 3.40; C16 0.07 1.51 3.94; H17 -0.04 1.70 5.02; H18 1.07 1.89 3.65"}, "run_times": ["a search for a fragment's poses with the learned potential PET-MAD (82 atoms): 575 s on 16 vCPUs (AMD EPYC).", "relaxations with a learned potential, and not DFT (82 atoms): 21 s on one shared H100.", "rev-vdW-DF2 relaxation of a slab, 6 runs (64 to 82 atoms): 22 to 302 s each on 16 vCPUs (AMD EPYC, Intel Xeon).", "rev-vdW-DF2 single point on a slab, with a search for lower electronic states, 3 runs (64 to 82 atoms): 15 to 615 s each on 16 vCPUs (AMD EPYC, Intel Xeon).", "r²SCAN+rVV10 single point on a slab, with a search for lower electronic states, 2 runs (64 to 82 atoms): 100 to 202 s each on 16 vCPUs (AMD EPYC, Intel Xeon).", "optB88-vdW single point on a slab, with a search for lower electronic states, 2 runs (64 to 82 atoms): 29 to 39 s each on 16 vCPUs (AMD EPYC).", "RPBE single point on a slab, with a search for lower electronic states, 2 runs (64 to 82 atoms): 24 to 37 s each on 16 vCPUs (AMD EPYC).", "rev-vdW-DF2 force constants of an adsorbate by finite differences in the DFT code, 3 runs (82 atoms): 359 to 579 s each on 16 vCPUs (AMD EPYC)."]}